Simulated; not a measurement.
{"formula": "Cs2YPuS4", "space_group": "P2/m", "property": "refractive index and optical absorption", "method": {"name": "r²SCAN+rVV10 by independent particles, moved to HSE06's gap, without excitons, local fields, phonons or spin–orbit coupling", "program": "dft", "known_error": "We have no test on magnets, and in our tests on 54 other crystals with direct gaps over 1.2 eV, it missed the refractive index measured below the gap by 3% on average."}, "notes": ["Spin–orbit coupling, which is left out, splits a partly filled f shell, and may change the gap and this spectrum markedly.", "The onsets share the error of HSE06's gap. We have no test on such magnets, and in our tests on four magnetic dioxides of actinides HSE06 missed the measured gap by 0.3 eV on average.", "Coordinates of k are in the reciprocal axes of the conventional cell.", "The remaining notes are on the crystal's structure and ground state.", "A partly filled 5f shell has several states in r²SCAN, and a calculation can end in one that is up to 0.1 eV per atom above the lowest, with another gap and another ranking of the magnetic orders.", "r²SCAN puts the filled 5f levels of plutonium too high and the empty ones too low, so the real gap may be much wider than r²SCAN's.", "r²SCAN+rVV10 can choose the wrong magnetic order, or give one to a crystal that really has none."], "caution": "Some of these results are doubtful; see the notes after them.", "values": {"refractive_index_at_long_wavelengths": 2.2, "electronic_permittivity": 4.84, "refractive_index_at_589_nm": 2.42, "refractive_index_at_589_nm_by_polarisation": {"nearly perpendicular to the ab plane": 2.25, "at 4° from a": 2.46, "along b": 2.54}, "birefringence_at_long_wavelengths": 0.14, "birefringence_at_589_nm": 0.288, "abbe_number": null, "onset_of_direct_absorption_at_1_per_μm_eV": 2.08, "onset_above_band_gap_eV": 0.2, "onset_of_direct_absorption_at_10_per_μm_eV": 4.0, "direct_absorption_at_589_nm_per_μm": 1.4, "efficiency_of_an_ideal_solar_cell_0.5_μm_thick_by_direct_absorption_percent": 19.3}, "structure": {"cell": {"a": 7.117, "b": 4.131, "c": 8.35, "beta": 106.52}, "sites": [["Cs", "1a", 0, 0, 0], ["Cs", "1e", 0.5, 0.5, 0], ["Y", "1f", 0, 0.5, 0.5], ["Pu", "1g", 0.5, 0, 0.5], ["S", "2m", 0.2233, 0, 0.6833], ["S", "2n", 0.2676, 0.5, 0.3161]], "relaxed_in": "r²SCAN+rVV10", "starting_structure": "a calculated one from the Alexandria database"}, "ground_state": {"method": "r²SCAN+rVV10", "program": "dft", "energy_above_hull_meV_per_atom": 3, "magnetic_order": "ferromagnetic", "kind_of_order_is_decided_in_this_method": false}, "notes_on_the_results": {"notes": ["Every transition is moved up by 1.07 eV, which makes the least direct gap 1.90 eV, as in HSE06. That is also its band gap, to within 0.02 eV.", "The transition across r²SCAN+rVV10's least direct gap, at the zone-boundary point k = (0, 0.5, 0.5), is forbidden or nearly so: its Kane energy 2|p|²/m is under 0.01 eV. No transition at that point up to 3.0 eV higher has a mean Kane energy of 1 eV.", "Some polarisation reaches 1 per μm at 2.03 eV, and at 2.22 eV all of them do, a spread of 0.19 eV. The first polarisation lies along b and the last at 8° from c, 90° apart.", "Up to 9 eV, the mean ε₂, smoothed by 0.1 eV, has peaks of 4.4 at 5.7 eV and 7.2 at 8.3 eV.", "Light of 589 nm lies above the direct gap, so the index there is the real part of a complex one, which we haven't tested and which can change fast with the wavelength. The mean index rises by 0.0472 from 656 to 486 nm, for an Abbe number of 30.0, which doesn't count, since the crystal absorbs at or near those wavelengths.", "Sunlight (AM1.5G) offers 17.4 mA/cm² above the band gap of 1.88 eV, of which a film 500 nm thick on a mirror, with no reflection at its front, absorbs 13.3. With only the radiative loss of a perfect absorber with that gap, a film's efficiency would be 19.3%. That is as uncertain as the absorption near the edge.", "The shift exceeds the gap that it corrects, so the strength of the absorption near the edge is uncertain. Where that absorption is strong, the index is uncertain too, even at long wavelengths. In a magnet one shift for all transitions is crude, and those within an ion's own shell, which colour many such crystals, are missing. With Pu, spin–orbit coupling could lower the edge by anything from almost nothing to about 1.2 eV, and no value from this spectrum is corrected for that. If p, d or f levels of Pu form a band edge, spin–orbit coupling mixes them, which can brighten a weak or forbidden transition, though not one that parity forbids, and can shrink the spread between polarisations. r²SCAN+rVV10 misplaces the f levels of Pu, so the transitions from or to them are unreliable.", "The remaining notes are on the crystal's structure and ground state.", "The ground state's moments on plutonium are the spins alone, without the orbital moments that spin–orbit coupling brings. The real moments on plutonium, and their order, may be quite different, or they may vanish.", "The magnetic order is undecided, since the lowest states are too close to rank with confidence."]}, "run_times": {"this_property": ["HSE06 single point with band energies, 2 runs (8 atoms, 45 k-points, bands at 9 k-points, spin-polarised): 6.5 to 6.9 min each on 16 vCPUs (Intel Xeon).", "PBEsol+U single point, 2 runs (8 atoms, 12 k-points, spin-polarised): 10 to 15 s each on 4 vCPUs (Intel Xeon).", "PBEsol+U search for the lowest filling of the orbitals (8 atoms, 12 k-points, spin-polarised, light settings): 30 s on 4 vCPUs (Intel Xeon).", "r²SCAN+rVV10 single point with independent-particle optics, 2 runs (8 atoms, 192 k-points, spin-polarised): 98 s (1 k-point for the optics, 31 empty bands) and 6.5 min (59 empty bands, k·p interpolation between the k-points) on 16 vCPUs (Intel Xeon).", "Together these used 5.8 vCPU-hours."]}}